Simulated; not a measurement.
{"formula": "SrCaPb2Br8", "space_group": "P2/m", "property": "spin–orbit splittings at the band edges", "method": {"name": "r²SCAN with spin–orbit coupling", "program": "dft", "known_error": "In our tests on 11 semiconductors with no atom heavier than tellurium, r²SCAN's split-off energies were typically 5% under the measured ones (in Carrier and Wei, arXiv:cond-mat/0403409), while its gaps are usually too narrow, and its spin splittings have had only one test against measurement (Sakano et al., arXiv:1205.3005)."}, "notes": ["The bands, and so the gap, were made self-consistent with spin–orbit coupling, with no atom moved.", "The crystal has an inversion, which with time reversal keeps every level twofold, so no band's spins are split.", "Coordinates of k are in the reciprocal axes of the conventional cell.", "The remaining notes are on the crystal's structure and ground state.", "Without spin–orbit coupling, the gap in r²SCAN+rVV10 of a halide of Tl or Pb is typically about 10% too narrow.", "With spin–orbit coupling a gap in r²SCAN+rVV10 is usually too narrow, so it needn't be nearer the real one than the gap without."], "values": {"r²SCAN_gap_without_the_coupling_eV": 3.54, "r²SCAN_gap_with_the_coupling_eV": 2.88, "valence_top_at": "near k = (0.5, 0.17, 0)", "conduction_bottom_at": "zone-boundary point k = (0.5, 0, 0)", "valence_spin_splitting_meV": 0, "valence_spin_splitting_coefficient_α_eV_Å": 0, "conduction_spin_splitting_meV": 0, "conduction_spin_splitting_coefficient_α_eV_Å": 0}, "structure": {"cell": {"a": 6.722, "b": 8.948, "c": 7.049, "beta": 90.24}, "sites": [["Sr", "1a", 0, 0, 0], ["Ca", "1b", 0, 0.5, 0], ["Pb", "2l", 0.5, 0.2554, 0.5], ["Br", "2m", 0.2486, 0, 0.6431], ["Br", "2n", 0.2382, 0.5, 0.6572], ["Br", "4o", 0.247, 0.2611, 0.1444]], "relaxed_in": "r²SCAN+rVV10", "starting_structure": "a calculated one from the Alexandria database"}, "ground_state": {"method": "r²SCAN+rVV10", "program": "dft", "energy_above_hull_meV_per_atom": 43, "magnetic_order": "none"}, "notes_on_the_results": {"notes": ["Without the coupling, the conduction edge at the zone-boundary point k = (0.5, 0, 0) has three levels within 929 meV. With it, the second pair of levels there lies 813 meV higher than the first, and the third 1.27 eV higher. The closest fit to one threefold level has a split-off energy of 788 meV. That doesn't count as a value, since levels so far apart may be unrelated, and fit by chance.", "Without the coupling, the valence edge isn't a threefold level that lies clear of the other bands, so it gets no split-off energy."]}, "run_times": {"this_property": ["r²SCAN single point, 2 runs (12 atoms): 12 s (24 k-points) and 27 s (96 k-points) on 4 vCPUs (Intel Xeon).", "r²SCAN single point with band energies, 2 runs (12 atoms, 24 k-points): 6 s (bands at 39 k-points) and 11 s (bands at 70 k-points) on 16 vCPUs.", "r²SCAN single point with band energies (12 atoms, 24 k-points, bands at 17 k-points): 16 s on 4 vCPUs (Intel Xeon).", "r²SCAN+SOC single point with band energies (12 atoms, 24 k-points, with a search for the band edges over many further k-points): 21 s on 16 vCPUs (Intel Xeon).", "Together these used 14 vCPU-minutes."]}}